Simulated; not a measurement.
{"material": "amorphous SiO₂/largely crystalline HfO₂ with an oxide layer of 75% Ac and 25% Lu", "family": "dipole layers between amorphous silica and largely crystalline hafnia", "design": {"dopant": "Ac", "codopant": "Lu", "share": 25}, "added_cations_1e14_per_cm2": {"Ac": 5.44, "Lu": 1.81}, "method": "Learned potentials made this structure. NEP89 quenched the two films, and PET-MAD relaxed them, and then, with every mass set to 25 u, melted the middle of the stack at 5000 K, held it at 3200 K for 4.5 ps, cooled it to 1400 K in 9 ps and then to 100 K, and relaxed it. r²SCAN at 500 eV (PAW, Γ point, dipole correction) then relaxed it for up to 12 steps, towards 0.12 eV/Å. Atoms tagged 0 stayed where the potentials put them, and those tagged 2 moved as one body. The undoped stacks' and crystalline oxides' values were calculated beforehand in the DFT code, with the same PAW files. A threshold shift is the vacuum step of a blank, which is the same stack with a layer of HfO₂, less this stack's.", "check_against_measurements": "This method missed its check: for six elements, differences between mean shifts were 0.32 V off, where 0.25 was allowed and predicting no change gives 0.44. That supports a large change's direction, and not its size. The other quantities are unchecked. No measured shift was compared for Ac. No measured shift was compared for Lu.", "limits": "There is no silicon channel, gate metal or fixed charge, and the layer was put at the interface by hand. The potentials have no explicit long-range electrostatics. PET-MAD's energies favour large dipoles more than r²SCAN's do, so it probably exaggerates differences between layers. The slab's free faces can set its gap. The melt's height is fixed by an assumed volume for each oxide, which the added thickness mostly repeats.", "note": "This is one small glass. Its step scatters from glass to glass by 0.6 to 1.2 V, depending on the layer, so only the mean of many is a prediction. A state's shares are as the DFT code divides it among the atoms, and another division would give other shares.", "zero_of_the_shifts": "The blank only adds HfO₂ to HfO₂, which should shift nothing, yet its vacuum step lies 0.26 ± 0.05 V from that of the stack with no layer, for an unknown cause. So the zero of these shifts is unsure by about that much, and those from the blank were mostly more negative than the measured ones.", "threshold_shift_of_all_cells_V": {"mean": -0.499, "standard_error": 0.071, "cells": 128, "mean_from_the_stack_with_no_layer": -0.234}, "r2SCAN": {"vacuum_step_hafnia_less_silica_eV": -1.276, "slab_gap_eV": 3.313, "highest_filled_state_shares": {"O": 0.95, "Si": 0.03, "Hf": 0.0, "Ac": 0.02, "Lu": 0.0}, "lowest_empty_state_shares": {"O": 0.47, "Si": 0.0, "Hf": 0.53, "Ac": 0.0, "Lu": 0.0}, "threshold_shift_V": -0.501, "largest_force_left_eV_per_angstrom": 0.646, "dopants": {"Ac": {"effective_coordination_number": 6.2, "oxygen_bond_angstrom": 2.599, "share_of_its_oxygens_on_Si": 0.84, "share_of_its_oxygens_on_Hf": 0.29}, "Lu": {"effective_coordination_number": 5.28, "oxygen_bond_angstrom": 2.253, "share_of_its_oxygens_on_Si": 0.8, "share_of_its_oxygens_on_Hf": 0.3}}, "Si_O_Si_bridges": 35, "oxygens_on_one_Si": 26, "O_O_bonds": 0}, "structure_from_the_learned_potentials": {"cell_angstrom": [10.5, 10.5, 30.0], "elements": "O O Si O Si Si Si O O O O Si O O O O O O O Si O Si O Si O Si Si O O Si O Si O O O O O Si O O Si O Si Si O O Si O O O O Si Si O O O Si O Si O O O O O O O O Si O Si Si O O O O O Hf O O Hf Hf Hf O O Hf O O O O O Hf O O Hf Hf Hf Hf O O O O O Hf O Hf O O O Hf O O O O O O O Hf Hf Hf Hf Hf O Hf Hf O O O O O O Hf O O Hf O O O Hf O O Hf O O O O O Ac Ac Lu O O Ac Lu O O O Ac O O O Ac O Ac O", "tags": "10101110010010010110101010010010010000111011101000000100111001110110001011212111111121122221121212111121122121122222111111212111111121111221111111111111111111111111", "positions_angstrom": [[3.906, 1.532, 9.97], [4.858, 1.587, 7.602], [5.074, 7.085, 9.492], [4.294, 5.002, 6.68], [2.257, 0.315, 14.614], [3.114, 6.502, 11.657], [8.895, 4.013, 15.747], [9.667, 4.363, 6.085], [8.791, 8.791, 8.228], [3.325, 5.79, 13.073], [9.619, 6.216, 7.748], [8.195, 3.984, 6.706], [4.41, 6.038, 10.622], [8.882, 0.385, 5.134], [7.023, 5.058, 6.35], [9.586, 2.502, 10.549], [2.601, 3.229, 5.869], [3.767, 4.098, 15.86], [7.771, 4.446, 10.791], [2.325, 1.642, 5.97], [5.713, 8.324, 10.194], [7.65, 1.052, 5.979], [9.23, 0.605, 12.416], [9.894, 7.629, 8.485], [8.562, 7.938, 13.241], [5.708, 5.776, 6.937], [1.197, 8.036, 6.209], [1.362, 9.515, 15.261], [0.794, 8.129, 7.806], [0.125, 5.529, 6.654], [10.072, 5.811, 12.202], [8.999, 10.402, 8.234], [2.305, 1.253, 7.573], [10.176, 3.036, 15.879], [0.942, 1.291, 5.227], [7.701, 0.554, 7.531], [5.988, 5.991, 8.525], [3.509, 1.893, 8.48], [1.224, 7.129, 14.237], [10.234, 7.354, 10.078], [7.082, 8.46, 13.722], [0.524, 9.231, 5.356], [0.241, 5.901, 10.76], [5.042, 2.904, 13.252], [4.795, 6.006, 18.182], [8.339, 3.732, 8.302], [0.173, 5.967, 17.195], [3.242, 3.494, 8.489], [4.696, 9.592, 7.046], [5.389, 7.23, 6.276], [7.774, 2.646, 5.927], [4.857, 0.524, 6.344], [4.173, 8.086, 6.953], [6.21, 7.093, 13.415], [3.883, 7.493, 8.447], [3.593, 0.827, 5.361], [8.965, 3.822, 9.854], [6.505, 5.98, 15.987], [1.613, 7.874, 15.592], [1.544, 5.079, 7.314], [6.196, 0.616, 5.446], [0.801, 0.204, 11.011], [1.843, 5.808, 10.887], [10.271, 4.757, 9.743], [0.556, 6.672, 5.588], [8.987, 0.245, 9.777], [3.158, 7.6, 16.106], [10.387, 0.167, 5.714], [2.803, 8.039, 6.093], [2.924, 4.26, 7.084], [9.876, 0.928, 10.967], [10.269, 0.291, 7.324], [5.608, 2.182, 14.594], [8.51, 1.1, 22.078], [6.128, 4.527, 23.043], [2.468, 9.524, 18.275], [1.853, 6.274, 24.02], [5.116, 6.267, 21.553], [4.959, 3.136, 18.0], [3.729, 7.928, 18.081], [9.041, 4.502, 20.031], [4.529, 2.104, 16.268], [3.086, 4.499, 20.14], [8.512, 8.028, 22.096], [9.538, 1.025, 23.797], [5.059, 2.752, 21.556], [2.579, 1.041, 20.437], [6.126, 1.027, 23.05], [8.324, 2.775, 24.144], [3.183, 8.025, 23.981], [7.016, 6.28, 22.424], [0.513, 7.514, 16.771], [8.18, 8.111, 18.143], [1.853, 9.771, 24.023], [4.142, 8.027, 22.147], [7.017, 2.776, 22.425], [1.703, 2.918, 20.195], [8.322, 6.269, 24.14], [7.937, 6.354, 20.403], [0.479, 7.947, 20.475], [3.224, 8.002, 20.235], [7.016, 8.945, 15.3], [9.54, 4.526, 23.784], [1.148, 1.466, 14.476], [6.906, 2.714, 18.188], [3.179, 1.023, 23.97], [0.102, 2.767, 23.081], [3.101, 0.809, 15.94], [7.017, 9.777, 22.428], [8.5, 4.463, 22.022], [2.625, 6.274, 22.14], [8.322, 9.771, 24.15], [0.101, 6.273, 23.084], [0.1, 9.771, 23.093], [6.126, 8.027, 23.051], [0.813, 4.52, 24.857], [4.12, 4.519, 22.113], [4.048, 1.024, 22.117], [7.286, 9.751, 17.099], [1.604, 6.255, 20.317], [3.226, 4.612, 17.85], [7.601, 2.769, 20.274], [9.538, 8.025, 23.793], [8.966, 8.082, 20.032], [3.181, 4.527, 23.969], [7.589, 4.636, 18.506], [10.449, 10.311, 19.538], [2.604, 9.682, 22.153], [8.899, 0.094, 16.114], [0.529, 4.611, 20.801], [6.717, 6.456, 17.789], [5.068, 9.806, 21.561], [0.813, 1.025, 24.866], [8.937, 1.0, 20.097], [5.662, 8.44, 17.8], [7.675, 3.121, 16.38], [2.606, 2.861, 22.157], [1.852, 2.772, 24.018], [0.812, 8.02, 24.865], [7.823, 9.727, 20.477], [1.824, 9.643, 20.126], [6.012, 0.934, 16.926], [10.17, 2.598, 19.591], [2.157, 2.891, 18.244], [5.679, 2.034, 12.019], [2.33, 6.378, 18.483], [7.896, 1.157, 14.212], [0.482, 8.827, 12.544], [4.93, 5.844, 14.582], [6.511, 9.787, 12.969], [9.313, 5.462, 16.402], [5.446, 3.719, 10.379], [7.999, 5.701, 12.822], [7.985, 0.948, 18.39], [1.405, 5.018, 16.657], [5.748, 4.39, 13.065], [4.538, 10.071, 11.526], [8.579, 4.196, 14.165], [3.45, 2.958, 13.263], [2.907, 8.087, 11.632], [1.584, 4.127, 14.281], [10.22, 5.888, 18.793], [0.422, 1.051, 16.987], [2.995, 10.259, 13.337]]}, "structure_after_r2SCAN": {"cell_angstrom": [10.5, 10.5, 30.0], "elements": "O O Si O Si Si Si O O O O Si O O O O O O O Si O Si O Si O Si Si O O Si O Si O O O O O Si O O Si O Si Si O O Si O O O O Si Si O O O Si O Si O O O O O O O O Si O Si Si O O O O O Hf O O Hf Hf Hf O O Hf O O O O O Hf O O Hf Hf Hf Hf O O O O O Hf O Hf O O O Hf O O O O O O O Hf Hf Hf Hf Hf O Hf Hf O O O O O O Hf O O Hf O O O Hf O O Hf O O O O O Ac Ac Lu O O Ac Lu O O O Ac O O O Ac O Ac O", "tags": "10101110010010010110101010010010010000111011101000000100111001110110001011212111111121122221121212111121122121122222111111212111111121111221111111111111111111111111", "positions_angstrom": [[3.953, 1.568, 9.962], [4.858, 1.587, 7.602], [5.106, 7.1, 9.465], [4.294, 5.002, 6.68], [2.515, 0.495, 14.462], [3.142, 6.663, 11.651], [9.124, 4.191, 15.547], [9.667, 4.363, 6.085], [8.791, 8.791, 8.228], [3.458, 6.069, 13.104], [9.619, 6.216, 7.748], [8.195, 3.984, 6.706], [4.388, 6.131, 10.613], [8.882, 0.385, 5.134], [7.023, 5.058, 6.35], [9.476, 2.582, 10.606], [2.601, 3.229, 5.869], [3.864, 4.222, 15.616], [7.737, 4.609, 10.768], [2.325, 1.642, 5.97], [5.86, 8.317, 10.071], [7.65, 1.052, 5.979], [9.432, 0.584, 12.355], [9.894, 7.629, 8.485], [8.539, 8.046, 13.218], [5.708, 5.776, 6.937], [1.197, 8.036, 6.209], [1.487, 9.715, 14.961], [0.794, 8.129, 7.806], [0.125, 5.529, 6.654], [10.021, 5.948, 12.198], [8.999, 10.402, 8.234], [2.305, 1.253, 7.573], [10.407, 3.246, 15.76], [0.942, 1.291, 5.227], [7.701, 0.554, 7.531], [5.988, 5.991, 8.525], [3.509, 1.893, 8.48], [1.282, 7.282, 14.046], [10.264, 7.387, 10.063], [7.093, 8.703, 13.612], [0.524, 9.231, 5.356], [0.234, 5.947, 10.79], [5.218, 3.216, 13.225], [5.025, 6.25, 17.461], [8.339, 3.732, 8.302], [0.379, 6.217, 16.938], [3.242, 3.494, 8.489], [4.696, 9.592, 7.046], [5.389, 7.23, 6.276], [7.774, 2.646, 5.927], [4.857, 0.524, 6.344], [4.173, 8.086, 6.953], [6.071, 7.473, 13.254], [3.883, 7.493, 8.447], [3.593, 0.827, 5.361], [8.909, 3.918, 9.876], [6.975, 6.308, 15.559], [1.766, 8.094, 15.322], [1.544, 5.079, 7.314], [6.196, 0.616, 5.446], [0.906, 0.389, 10.802], [1.836, 5.841, 11.035], [10.285, 4.784, 9.78], [0.556, 6.672, 5.588], [8.998, 0.301, 9.76], [3.332, 7.847, 15.802], [10.387, 0.167, 5.714], [2.803, 8.039, 6.093], [2.924, 4.26, 7.084], [9.956, 1.025, 10.88], [10.269, 0.291, 7.324], [5.45, 2.301, 14.542], [8.809, 1.348, 21.787], [6.431, 4.788, 22.739], [2.668, 9.73, 17.998], [2.156, 6.534, 23.716], [5.42, 6.523, 21.241], [5.176, 3.481, 17.827], [3.967, 8.179, 17.786], [9.311, 4.759, 19.732], [4.536, 2.259, 16.28], [3.366, 4.753, 19.857], [8.824, 8.335, 21.801], [9.841, 1.285, 23.494], [5.355, 3.009, 21.257], [2.878, 1.274, 20.15], [6.43, 1.287, 22.746], [8.627, 3.035, 23.841], [3.486, 8.286, 23.678], [7.319, 6.54, 22.121], [0.721, 7.77, 16.564], [8.444, 8.363, 17.856], [2.156, 10.031, 23.72], [4.447, 8.291, 21.841], [7.32, 3.036, 22.122], [2.002, 3.144, 19.88], [8.625, 6.53, 23.836], [8.261, 6.622, 20.178], [0.772, 8.185, 20.233], [3.544, 8.278, 19.944], [6.942, 9.176, 15.185], [9.843, 4.786, 23.481], [1.509, 1.735, 14.262], [7.094, 2.971, 17.945], [3.482, 1.283, 23.667], [0.405, 3.028, 22.778], [3.194, 0.879, 15.921], [7.32, 10.037, 22.124], [8.804, 4.706, 21.73], [2.933, 6.537, 21.851], [8.625, 10.031, 23.847], [0.404, 6.533, 22.78], [0.404, 10.031, 22.789], [6.429, 8.287, 22.748], [1.116, 4.781, 24.554], [4.414, 4.776, 21.802], [4.34, 1.281, 21.81], [7.449, 10.046, 16.874], [1.876, 6.49, 20.06], [3.443, 4.874, 17.54], [7.875, 3.019, 20.003], [9.842, 8.286, 23.49], [9.263, 8.36, 19.722], [3.484, 4.787, 23.666], [7.799, 4.932, 18.267], [10.682, 10.494, 19.298], [2.908, 9.935, 21.866], [8.956, 0.3, 15.76], [0.816, 4.853, 20.517], [7.028, 6.726, 17.378], [5.369, 10.069, 21.269], [1.116, 1.286, 24.563], [9.206, 1.257, 19.794], [5.903, 8.649, 17.669], [7.847, 3.378, 16.166], [2.905, 3.108, 21.862], [2.155, 3.032, 23.714], [1.115, 8.28, 24.561], [8.062, 9.992, 20.16], [2.092, 9.873, 19.839], [6.121, 1.193, 16.933], [10.475, 2.828, 19.353], [2.497, 3.059, 17.957], [6.083, 2.366, 12.1], [2.621, 6.64, 18.251], [7.902, 1.531, 13.846], [0.361, 8.918, 12.397], [4.991, 6.238, 14.626], [6.72, 10.056, 12.8], [9.521, 5.668, 16.187], [5.311, 3.778, 10.374], [7.937, 5.869, 12.874], [8.336, 1.255, 18.063], [1.618, 5.283, 16.439], [5.963, 4.673, 13.343], [4.7, 10.086, 11.388], [8.833, 4.265, 13.964], [3.764, 3.414, 12.629], [2.908, 8.227, 11.494], [1.736, 4.325, 13.965], [10.469, 6.165, 18.548], [0.52, 1.158, 16.681], [3.436, 10.462, 13.315]]}, "run_times": ["melt and quench of 2 cells with the learned potential PET-MAD, 64 runs (164 atoms): 3,224 to 7,169 s each on 4 vCPUs (AMD EPYC, Intel Xeon).", "r²SCAN relaxation, 128 runs (164 atoms): 343 to 2,541 s each on 16 vCPUs (AMD EPYC, Intel Xeon).", "HSE06 single point, 4 runs (164 atoms): 760 to 2,092 s each on 16 vCPUs (AMD EPYC, Intel Xeon)."]}